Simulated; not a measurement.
{"formula": "K2OsCl4F2", "space_group": "I4/mmm", "property": "magnetocrystalline anisotropy and orbital moments", "method": {"name": "r²SCAN with spin–orbit coupling", "program": "dft", "known_error": "Our tests hardly cover such a crystal, and so don't give its error."}, "notes": ["In the calculated order, spins are opposed in all of the Os–Os pairs at 6.47 Å and in none at 6.91 Å. The real crystal's pattern can be another.", "With 4d and 5d ions we have set three insulators against measurements, whose sizes are uncertain by a factor of two or three. For SrRu₂O₆ and NaOsO₃ r²SCAN gave the measured easy axis, but a smaller size, by up to about five times, or fifteen with canting left out. For (NH₄)₂ReF₆, with rubidium standing in for its ammonium, it gave about twice the size that a powder's susceptibility suggests, and the other sign.", "The finest k-mesh has 128 points, with a smearing of 0.05 eV.", "The anisotropy is for 0 K, and includes the dipolar energy.", "The remaining notes are on the crystal's structure and ground state.", "Without a U, the gap in r²SCAN+rVV10 of a compound with moments on an open d shell can be several times too narrow.", "With spin–orbit coupling a gap in r²SCAN+rVV10 is usually too narrow, so it needn't be nearer the real one than the gap without.", "The magnetic orders were compared without spin–orbit coupling, which is strong on Os, and can change which is lowest.", "r²SCAN+rVV10 can choose the wrong magnetic order, or give one to a crystal that really has none."], "caution": "Some of these results are doubtful; see the notes after them.", "values": {"anisotropy_constant_MJ_per_m3": -53.2, "anisotropy_energy_meV_per_magnetic_atom": -67, "easy_plane_at_right_angles_to": "c", "direction_is_clear_of_the_known_error": null}, "structure": {"cell": {"a": 6.906, "c": 8.479}, "sites": [["K", "4d", 0, 0.5, 0.25], ["Os", "2a", 0, 0, 0], ["Cl", "8h", 0.241, 0.241, 0], ["F", "4e", 0, 0, 0.2244]], "relaxed_in": "r²SCAN+rVV10", "starting_structure": "a calculated one, made by putting other elements into a structure from the Materials Project or the Crystallography Open Database and relaxing it with the learned potential PET-OMat"}, "ground_state": {"method": "r²SCAN+rVV10", "program": "dft", "energy_above_hull_meV_per_atom": 1, "magnetic_order": "antiferromagnetic"}, "notes_on_the_results": {"notes": ["Its anisotropy is larger than any that has been measured without f electrons, so it is probably much too high.", "These values may be far off, even in sign, since it is an insulator whose Os has 3 of one spin's d orbitals, and 1 of the other's, over 80% full. In a 4d or 5d ion with four d electrons, spin–orbit coupling may really cancel the moment.", "The anisotropy is from self-consistent runs with spin–orbit coupling, since second variation fails for it. In r²SCAN, without the coupling, the spin moments within atomic spheres are Os ±0.94, F ±0.14 μB. Without spin–orbit coupling, and on a rough k-mesh, the gap is about 1.0 eV. With the coupling, the narrowest in the self-consistent runs is 0.69 eV.", "The spins come out lying in the plane at right angles to c. Along c they cost 67.17 meV per magnetic atom more, so K = −53.23 MJ/m³.", "No orbital moments are given, since they come from second variation, which fails for this crystal.", "The remaining notes are on the crystal's structure and ground state.", "By the formula's charges, its Os has four 5d electrons, and in an octahedron spin–orbit coupling usually leaves such an ion with no moment (J = 0). So the real crystal may well have no moments on Os, and no order of them. In our tests K₂OsBr₆ and Ba₂YIrO₆ kept their moments even with the coupling, though both are really non-magnetic (Warzanowski et al., doi:10.1103/PhysRevB.108.125120, 2023; and Hammerath et al., arXiv:1707.06027, 2017)."]}, "run_times": {"this_property": ["r²SCAN single point with force-theorem magnetic anisotropy, stopped by an error (18 atoms, 54 k-points, spin-polarised): 21 s on 16 vCPUs (AMD EPYC).", "r²SCAN single point (18 atoms, 54 k-points, spin-polarised): 48 s on 4 vCPUs (Intel Xeon).", "pymatgen, Ewald sums of magnetic dipoles: 1 s on 4 vCPUs (Intel Xeon).", "r²SCAN+SOC single point, 6 runs (18 atoms): from 66 s (54 k-points) to 3.1 min (128 k-points) on 16 vCPUs (Intel Xeon), summing to 12 min.", "Together these used 3.5 vCPU-hours."]}}